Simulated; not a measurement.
{"step": "CH2CH2OH* → CH2CHOH* + H*", "face": "Ru(0001)", "about": "Part of a network of reactions for the thermal atomic layer deposition of Ru on itself. The slab was cut from the crystal at rev-vdW-DF2's lattice (a = 2.711, c = 4.276 Å), and is 6.4 Å thick, with its lowest 50% of atoms held. In rev-vdW-DF2's tests of this slab with Cl, CO and an adatom, a finer k-mesh than the energies' moved an energy of adsorption by up to 0.01 eV (0.5%), a wider cell (where the site was the same) by 0.01 eV (0.6%), and more held layers by 0.07 eV (3.3%), where the percentages are of those energies' mean size.", "method": "Plane-wave PAW DFT in our DFT code. rev-vdW-DF2 made the structures and vibrations, from starts that learned potentials proposed, and r²SCAN+rVV10, optB88-vdW and RPBE are single points on those structures. optB88-vdW is close kin to rev-vdW-DF2, so their agreement shows little, and RPBE has no dispersion, so it binds large fragments too weakly. A star marks what is adsorbed. Each fragment is alone in its cell on a clean face, where a film that grows is crowded and rough. Energies are electronic, with no zero-point energy unless they say so. The slab is Ru64, with its lowest 32 atoms held, in a cell of 1.02 nm² by 22.5 Å, with a dipole correction. Its k-mesh is 2×2 shifted for structures and 3×3 shifted for energies, which are extrapolated from a Gaussian smearing of 0.2 eV. Each energy had a search for lower electronic states. rev-vdW-DF2's also tested for a magnet, and the other methods have spin only where it found one. Wavenumbers are with the slab held still, so by the reduced mass the stretch of a bond to one of its atoms is too low, by up to about half where that atom is much the lighter. Reactants and products are each at their lowest found, and apart, from runs that aren't among those timed here. Atoms count as bonded within 1.22 times the sum of their covalent radii plus 0.1 Å, and hollows of different stacking aren't told apart.", "search": "The learned potential PET-MAD began 18 scans and 40 guesses with the bonds half made, and refined the lowest, which it also tried at 24 other places. Another learned potential climbed from 32 copies of the lowest tops. DFT tried 4 of the lowest paths, and a lower one may exist. Moves between sites and conformers are taken to be faster than the step. One calculator jumped between all these structures, which is the likely cause of any warning on its trajectory's energy.", "known_errors": ["Against 15 barriers of small molecules on Ru, Rh, Ir and NiAl, derived from measurements (three are those of functionals that match molecular beams, one of them RPBE), the mean absolute error was 0.41 eV (46% of the mean size) in rev-vdW-DF2, 0.50 (55%) in r²SCAN+rVV10, 0.35 (39%) in optB88-vdW and 0.16 (18%) in RPBE. On average rev-vdW-DF2 put the 7 from the gas 0.56 eV (77%) too low, the 5 splittings on the surface 0.29 eV (31%) too low and the 3 recombinations 0.28 eV (22%) too high. In rev-vdW-DF2, 29 differences between them of over 0.2 eV (0.87 on average) were 58% off, and 86% had the right sign. So rev-vdW-DF2 missed our pass mark (0.2 eV and 25%, with differences under 50% off and 85% right in sign). RPBE met it. Trends between faces are barely tested. No measured case had a halogen, a precursor or a large ligand, or was on Mo or a silicide.", "A random 162 steps were searched again on PET-MAD alone, about three times as hard and from another seed. In rev-vdW-DF2 its top was over 0.1 eV lower (about 14% of a typical barrier) in 24, and that much higher in 11. Only 10 of the lower ones were converged saddles that lead to the products, and those were at most 0.5 eV lower.", "As a test of the program alone, VASP made r²SCAN+rVV10 single points on the same structures for 1099 steps of smaller fragments without spin. Its barriers differed from our DFT code's by a mean 0.004 eV (0.6% of their mean size), and by at most 0.03."], "outcome": "The top is a saddle that was converged on DFT's forces, with a negative curvature along its mode. DFT relaxations from its two sides gave the structures before and after it. Those could stop at 0.05 eV/Å, so either may be a shelf and no true minimum.", "top_above_the_reactants_eV": {"rev-vdW-DF2": 0.44, "r²SCAN+rVV10": 0.43, "optB88-vdW": 0.57, "RPBE": 0.58, "range": "0.15 eV, 30% of their mean size (0.14 eV without RPBE)"}, "reaction_energy_eV": {"rev-vdW-DF2": -0.39, "r²SCAN+rVV10": -0.45, "optB88-vdW": -0.28, "RPBE": -0.23, "range": "0.22 eV, 65% of their mean size (0.17 eV without RPBE)", "signs": "agree"}, "rates": {"about": "By transition-state theory, at kT/h over the highest in free energy of the top and the two sides, with no tunnelling, diffusion or count of equivalent paths. Where two fragments meet, a constant is per site, and is to be multiplied by both coverages. The adsorbate's atoms vibrate harmonically on a rigid slab, with imaginary modes and those under 50 cm⁻¹ raised to that, which understates the entropy of what is loosely bound.", "°C": [200, 300, 400], "forward": {"rev-vdW-DF2_zero_point_change_to_the_top_eV": -0.16, "rev-vdW-DF2_prefactor_over_the_top_at_300_°C_per_s": "4.5e+12", "log10_rate_constant_per_s": {"rev-vdW-DF2": [9.6, 10.2, 10.6], "r²SCAN+rVV10": [9.8, 10.3, 10.7], "optB88-vdW": [8.3, 9.1, 9.7], "RPBE": [8.2, 9.0, 9.6], "range": [1.6, 1.3, 1.1], "range_without_RPBE": [1.5, 1.2, 1.0]}}, "backward": {"rev-vdW-DF2_zero_point_change_to_the_top_eV": -0.01, "rev-vdW-DF2_prefactor_over_the_top_at_300_°C_per_s": "1.1e+13", "log10_rate_constant_per_s": {"rev-vdW-DF2": [4.2, 5.8, 6.9], "r²SCAN+rVV10": [3.7, 5.3, 6.5], "optB88-vdW": [4.1, 5.7, 6.8], "RPBE": [4.5, 6.0, 7.1], "range": [0.8, 0.7, 0.6], "range_without_RPBE": [0.5, 0.5, 0.4]}}}, "in_rev-vdW-DF2": {"apart": {"CH2CH2OH*": "C to 2 Ru; H to 1 Ru; O to 1 Ru", "CH2CHOH*": "C to 2 Ru; H to 1 Ru; C to 1 Ru; O to 1 Ru", "H*": "H to 3 Ru"}, "along_the_path": {"before": {"eV_against_the_top_on_the_structures_mesh": -0.44, "parting_C4–H5_Å": 1.1, "bonded": "C to 2 Ru; H to 1 Ru; O to 1 Ru"}, "top": {"eV_against_the_top_on_the_structures_mesh": 0.0, "parting_C4–H5_Å": 1.41, "bonded": "C to 2 Ru; H to 1 Ru (×2); C to 1 Ru; O to 1 Ru"}, "after": {"eV_against_the_top_on_the_structures_mesh": -0.58, "parting_C4–H5_Å": 2.34, "bonded": "C to 2 Ru; H to 1 Ru; C to 1 Ru; H to 3 Ru; O to 1 Ru"}}, "at_the_top": {"bonds_to_the_slab_Å": {"C1–Ru(s)": [2.23, 2.29], "H3–Ru(s)": [1.99], "C4–Ru(s)": [2.25], "H5–Ru(s)": [1.74], "O7–Ru(s)": [2.38]}, "own_bonds_Å": {"C1–H2": 1.1, "C1–H3": 1.15, "C1–C4": 1.48, "C4–H6": 1.1, "C4–O7": 1.43, "O7–H8": 0.98}, "bader_charge_e": -0.26, "bader_charges_e": {"C1": -0.26, "H2": 0.05, "H3": 0.04, "C4": 0.37, "H5": -0.04, "H6": 0.07, "O7": -1.05, "H8": 0.56}, "work_function_eV": {"clean": 5.3, "with_it": 4.42}, "d_band_centre_of_the_bonded_atoms_when_clean_eV": -1.46, "largest_move_of_a_slab_atom_Å": 0.11, "wavenumbers_cm-1": "716i 112 126 204 234 354 470 496 565 661 716 881 1021 1044 1067 1120 1184 1296 1330 1673 2447 2940 2982 3454", "structure_Å": "C1 0.00 0.00 1.82; H2 -0.09 -0.97 2.33; H3 1.07 0.39 1.99; C4 -0.98 1.02 2.25; H5 -2.15 1.19 1.49; H6 -1.56 0.78 3.16; O7 -0.38 2.31 2.31; H8 -1.08 2.99 2.45; Ru(s) -1.37 0.45 0.11; Ru(s) 1.36 0.42 0.02; Ru(s) -0.02 2.83 0.02"}}, "run_times": ["a search for a fragment's poses with the learned potential PET-MAD (72 atoms): 469 s on 16 vCPUs (AMD EPYC).", "a search for a step's saddles with the learned potential PET-MAD (72 atoms): 706 s on 16 vCPUs (AMD EPYC).", "rev-vdW-DF2 search for a saddle and its ends in our DFT code, with the learned potential PET-MAD choosing the steps, 2 runs (72 atoms): 384 to 694 s each on 16 vCPUs (AMD EPYC).", "rev-vdW-DF2 relaxation of a slab in our DFT code (64 atoms): 29 s on 16 vCPUs (AMD EPYC).", "rev-vdW-DF2 single point on a slab in our DFT code, with a search for lower electronic states, 3 runs (64 to 72 atoms): 16 to 310 s each on 16 vCPUs (AMD EPYC).", "r²SCAN+rVV10 single point on a slab in our DFT code, with a search for lower electronic states, 2 runs (64 to 72 atoms): 130 to 150 s each on 16 vCPUs (AMD EPYC).", "optB88-vdW single point on a slab in our DFT code, with a search for lower electronic states, 2 runs (64 to 72 atoms): 32 to 62 s each on 16 vCPUs (AMD EPYC).", "RPBE single point on a slab in our DFT code, with a search for lower electronic states, 2 runs (64 to 72 atoms): 24 to 43 s each on 16 vCPUs (AMD EPYC).", "searches for saddles and their ends with a learned potential, and not DFT (72 atoms): 14 s on one shared H100.", "rev-vdW-DF2 force constants of an adsorbate by finite differences in our DFT code, 2 runs (72 atoms): 372 to 419 s each on 16 vCPUs (AMD EPYC)."]}